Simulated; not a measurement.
{"step": "Ni(EtCp)2* → Ni(cyclo[C(CHCH3)CHCHCHCH])(EtCp)* + H*", "covered_by": "CH3CH(CH2)CH3*, 3 in the cell, or 1.8 a nm²", "abbreviations": {"CH3CH(CH2)CH3": "isobutyl, C4H9", "EtCp": "ethylcyclopentadienyl, C7H9"}, "face": "NiAl(110)", "about": "Part of a network of reactions for the thermal atomic layer deposition of NiAl on itself. The slab was cut from the crystal at rev-vdW-DF2's lattice (a = 2.881 Å), and is 6.2 Å thick, with its lowest 50% of atoms held and Al and Ni outermost. In rev-vdW-DF2 it had the lowest surface energy of 8 endings of 5 low-index faces that aren't polar, each in its smallest cell, at chemical potentials midway between those of the film's equilibria with its two neighbouring solids. In rev-vdW-DF2's tests of this slab with Cl, CO and an adatom, a finer k-mesh than the energies' moved an energy of adsorption by up to 0.02 eV (1.2%), a wider cell (where the site was the same) by 0.01 eV (1.1%), and more held layers by 0.04 eV (2.9%), where the percentages are of those energies' mean size.", "method": "Plane-wave PAW DFT in our DFT code. rev-vdW-DF2 made the structures and vibrations, from starts that learned potentials proposed, and r²SCAN+rVV10, optB88-vdW and RPBE are single points on those structures. optB88-vdW is close kin to rev-vdW-DF2, so their agreement shows little. RPBE has no dispersion, so it binds large fragments too weakly, to the slab and to each other. A star marks what is adsorbed. Energies are electronic, with no zero-point energy unless they say so. PET-MAD ran with D3 dispersion. The slab is Al56Ni56, with its lowest 56 atoms held, in a cell of 1.64 nm² by 27.5 Å, with a dipole correction. Its k-mesh is 2×2 shifted for structures and 3×3 for energies, which are extrapolated from a Gaussian smearing of 0.2 eV. Each energy had a search for lower electronic states. rev-vdW-DF2's also tested for a magnet, and the other methods have spin only where it found one. In a bond or a structure the slab's atoms are marked (s) and the layer's (l), and z is from the slab's highest atom under the layer alone. Atoms count as bonded within 1.22 times the sum of their covalent radii plus 0.1 Å, and hollows of different stacking aren't told apart. Wavenumbers are with the slab held still, so by the reduced mass the stretch of a bond to one of its atoms is too low, by up to about half where that atom is much the lighter. The layer is held still too, so the stretch of a heavy atom's bond to one of its light atoms can be several times too low. The layer's copies are spectators, and whatever the equation names is added to them. Every structure has that same count, which stay whole on the slab but are arranged anew, and its energy is taken against the layer alone, as its own search arranged it, which needn't be the lowest way. What is added can squeeze the spectators into the rest of a small cell, which can cost more than on a wide face at this coverage. Only a metal atom that is added, bare or in a complex, may bond to spectators, and not if one of its ligands is their like. Any other bond to one counts as another species, and so as another step. Whether such a layer would form, or last at a process's temperature, isn't tested here. Each reactant and product is at its lowest found, in a cell of its own with the whole layer. But Ni(EtCp)2* was sought by landing the free molecule, so a lower form may lie behind a barrier. A path may pass through such a form, and the values still count from the given one.", "the_layer_alone_in_rev-vdW-DF2": {"copies_by_their_bonds": {"C to 1 Al": 2, "C to 1 Al and 1 Ni": 1}}, "search": "The learned potential PET-MAD began 18 scans and 40 guesses with the bonds half made, tried tops in 64 further arrangements of the spectators, and refined the lowest. DFT tried 3 of its lowest paths, and a lower one may exist. Moves between sites, of the spectators too, are taken to be faster than the step.", "known_errors": ["Against 15 barriers of small molecules on Ru, Rh, Ir and NiAl, derived from measurements (three are those of functionals that match molecular beams, one of them RPBE), the mean absolute error was 0.41 eV (46% of the mean size) in rev-vdW-DF2, 0.50 (55%) in r²SCAN+rVV10, 0.35 (39%) in optB88-vdW and 0.16 (18%) in RPBE. On average rev-vdW-DF2 put the 7 from the gas 0.56 eV (77%) too low, the 5 splittings on the surface 0.29 eV (31%) too low and the 3 recombinations 0.28 eV (22%) too high. In rev-vdW-DF2, 29 differences between them of over 0.2 eV (0.87 on average) were 58% off, and 86% had the right sign. So rev-vdW-DF2 missed our pass mark (0.2 eV and 25%, with differences under 50% off and 85% right in sign). RPBE met it. Trends between faces are barely tested. No measured case had a halogen, a precursor or a large ligand, or was on Mo or a silicide.", "In all 26 whole reactions that were checked against tabulated enthalpies (of metal halides, carbonyls and RuO₄), all four methods put the way from the gaseous precursor to the film too far uphill, by a mean 1.6 to 1.9 eV a molecule (47% to 57% of the mean size). Their spread doesn't show this error, and how it's shared among the steps is unknown.", "That check is of clean faces. Among spectators only two values were checked, water's binding among O on Ru and CO's barrier to burning among O on Rh (with 0.44 of a layer, against the measured 0.5), and the mean absolute error was 0.18 eV (20% of the mean size) in rev-vdW-DF2, 0.33 (37%) in r²SCAN+rVV10, 0.18 (21%) in optB88-vdW and 0.27 (30%) in RPBE. These are too few for a pass.", "A lower arrangement may exist. A fragment that is no step's reactant has seldom had such a start.", "Of 161 random states and tops on covered faces, a search twice as long from another seed found one lower by over 0.1 eV for 29 (18%), by 1.12 eV at most, and only a higher one for 25. It found one for 1 of the 2 that had none.", "In 14 random cases with no spin in the narrower cells, VASP's r²SCAN+rVV10 gave the saddles' heights over their two ends within 0.008 eV of this program's on average (1.0% of their mean size), and 0.04 eV at worst."], "outcome": "The top is a saddle that was converged on DFT's forces, with a negative curvature along its mode. DFT relaxations from its two sides gave the structures before and after it. Those could stop at 0.05 eV/Å, so either may be a shelf and no true minimum.", "top_above_the_reactants_eV": {"covered": {"rev-vdW-DF2": 0.81, "r²SCAN+rVV10": 0.84, "optB88-vdW": 0.81, "RPBE": 0.92, "range": "0.11 eV, 13% of their mean size (0.03 eV without RPBE)"}, "clean": {"rev-vdW-DF2": 0.87, "r²SCAN+rVV10": 1.11, "optB88-vdW": 0.95, "RPBE": 1.22}}, "top_above_the_free_molecule_eV": {"covered": {"rev-vdW-DF2": -0.39, "r²SCAN+rVV10": 0.12, "optB88-vdW": -0.65, "RPBE": 1.2, "range": "1.85 eV, 314% of their mean size (0.77 eV without RPBE)", "signs": "differ"}, "clean": {"rev-vdW-DF2": -0.17, "r²SCAN+rVV10": 0.09, "optB88-vdW": -0.19, "RPBE": 1.39}}, "rise_of_the_top_from_the_clean_face_eV": {"rev-vdW-DF2": -0.22, "r²SCAN+rVV10": 0.03, "optB88-vdW": -0.46, "RPBE": -0.19, "range": "0.49 eV, 218% of their mean size (0.49 eV without RPBE)", "signs": "too near zero to tell"}, "rates": {"about": "By transition-state theory, at kT/h over the highest in free energy of the top and the two sides, with no tunnelling, diffusion or count of equivalent paths. Where two fragments meet, a constant is per site, and is to be multiplied by both coverages. The adsorbate's atoms vibrate harmonically on a rigid slab, with imaginary modes and those under 50 cm⁻¹ raised to that, which understates the entropy of what is loosely bound. They leave out the layer's own vibrations and the entropy of its arrangements. The products apart have no energy here, so no rise to them is counted.", "°C": [200, 300, 400], "forward": {"rev-vdW-DF2_zero_point_change_to_the_top_eV": -0.18, "rev-vdW-DF2_prefactor_over_the_top_at_300_°C_per_s": "7.3e+12", "log10_rate_constant_per_s": {"rev-vdW-DF2": [6.2, 7.4, 8.3], "r²SCAN+rVV10": [5.8, 7.1, 8.0], "optB88-vdW": [6.1, 7.4, 8.3], "RPBE": [5.0, 6.4, 7.4], "range": [1.2, 1.0, 0.9], "range_without_RPBE": [0.4, 0.3, 0.3]}}, "from_the_gas": {"about": "Of an ideal gas that is trapped at every collision, and then either leaves or takes this step, on 15 sites a nm². It assumes a free way to where the path begins, which may be a ready hole in the layer, so the real chance may be orders of magnitude lower.", "collisions_per_site_and_s_at_10_Pa": [5200.0, 4700.0, 4300.0], "log10_chance_per_collision_if_the_way_in_is_free": {"rev-vdW-DF2": [-1.3, -2.1, -2.7], "r²SCAN+rVV10": [-6.7, -6.6, -6.5], "optB88-vdW": [0.0, -0.2, -0.8], "RPBE": [-18.3, -16.1, -14.6], "range": [18.3, 15.9, 13.8], "range_without_RPBE": [6.7, 6.4, 5.7]}}}, "in_rev-vdW-DF2": {"apart": {"Ni(EtCp)2*": "C to 1 Ni (×2)"}, "along_the_path": {"before": {"eV_against_the_top_on_the_structures_mesh": -0.81, "parting_C6–H8_Å": 1.12, "bonded": "C to 1 Ni (×2)"}, "top": {"eV_against_the_top_on_the_structures_mesh": 0.0, "parting_C6–H8_Å": 1.78, "bonded": "H to 1 Ni; C to 1 Ni"}, "after": {"eV_against_the_top_on_the_structures_mesh": -0.7, "parting_C6–H8_Å": 2.99, "bonded": "C to 1 Al; H to 1 Al and 2 Ni; C to 1 Ni"}}, "at_the_top": {"bonds_to_the_slab_Å": {"H8–Ni(s)": [1.6], "C10–Ni(s)": [2.18]}, "own_bonds_Å": {"C2–C6": 1.5, "C6–C9": 1.39, "C9–C10": 1.49, "Ni1–C12": 2.07, "C10–C12": 1.47, "Ni1–C14": 1.96, "C12–C14": 1.43, "Ni1–C16": 2.04, "C9–C16": 1.46, "C14–C16": 1.43, "C18–C22": 1.53, "Ni1–C25": 2.1, "C22–C25": 1.5, "Ni1–C26": 2.1, "C25–C26": 1.42, "Ni1–C28": 2.13, "C26–C28": 1.44, "Ni1–C30": 2.16, "C28–C30": 1.42, "Ni1–C32": 2.09, "C25–C32": 1.45, "C30–C32": 1.43}, "bader_charge_e": -0.25, "bader_charges_e": {"Ni1": 0.59, "C2": 0.03, "C6": -0.04, "C9": -0.07, "C10": -0.13, "C12": -0.13, "C14": -0.1, "C16": -0.12, "C18": 0.03, "C22": 0.07, "C25": -0.09, "C26": -0.12, "C28": -0.11, "C30": -0.09, "C32": -0.13}, "work_function_eV": {"the_layer_alone": 4.25, "with_it": 3.99}, "wavenumbers_cm-1": "247i 35 43 45 49 57 78 85 95 124 138 144 167 177 212 223 240 250 268 295 322 340 361 415 442 449 542 560 578 589 618 626 693 757 765 776 792 813 816 822 832 845 864 871 877 889 898 929 973 988 1002 1007 1027 1031 1042 1047 1050 1064 1069 1134 1180 1183 1216 1230 1244 1248 1291 1332 1334 1351 1357 1360 1364 1370 1382 1419 1423 1429 1441 1453 1467 1521 2900 2904 2941 2945 2970 3004 3008 3011 3024 3037 3084 3114 3127 3129 3133 3143 3153", "to_the_nearest_spectators_Å": ["H4–H(l) 2.31", "H33–H(l) 2.34", "H15–H(l) 2.67"], "structure_Å": "Ni1 0.00 0.00 4.60; C2 2.28 -3.21 3.55; H3 2.04 -3.29 4.62; H4 3.15 -2.54 3.46; H5 2.57 -4.20 3.19; C6 1.10 -2.69 2.78; H7 0.31 -3.42 2.58; H8 1.66 -3.01 1.12; C9 0.74 -1.35 2.73; C10 -0.53 -0.80 2.17; H11 -1.43 -1.41 2.32; C12 -0.56 0.57 2.69; H13 -1.41 1.25 2.58; C14 0.76 0.98 3.09; H15 1.11 2.00 3.23; C16 1.51 -0.22 3.25; H17 2.55 -0.27 3.56; C18 -2.32 -3.13 4.78; H19 -1.51 -3.15 4.04; H20 -3.19 -3.62 4.33; H21 -2.00 -3.72 5.64; C22 -2.67 -1.69 5.18; H23 -3.48 -1.71 5.93; H24 -3.09 -1.16 4.31; C25 -1.52 -0.90 5.73; C26 -0.25 -1.38 6.17; H27 0.09 -2.41 6.13; C28 0.52 -0.26 6.66; H29 1.53 -0.32 7.04; C30 -0.28 0.91 6.55; H31 0.02 1.92 6.82; C32 -1.51 0.53 5.94; H33 -2.34 1.20 5.70; Ni(s) 1.86 -3.84 -0.23; Ni(s) -0.53 -0.59 0.01; H(l) 5.00 -2.49 2.07; H(l) -3.07 3.30 4.95; H(l) 2.95 3.70 2.30"}}, "notes": ["Ni(EtCp)2* is bound differently on the clean face (no bond to the slab), so the two faces' values are of unlike states.", "In RPBE the reactant lies above the free molecule at this structure, so barriers and rates from that state mean little there."], "doubts": ["The barrier to getting through the layer from the gas has no estimate here, and may be what limits this step."], "run_times": ["a search for a fragment's layers with the learned potential PET-MAD (255 atoms): 14,221 s on 16 vCPUs (Intel Xeon).", "anneals by molecular dynamics, and relaxations with a learned potential, and not DFT (151 atoms): 78 s on one shared H100.", "relaxations with a learned potential, and not DFT (151 atoms): 2 s on one shared H100.", "rev-vdW-DF2 relaxation of a slab in our DFT code, 4 runs (151 atoms): 219 to 571 s each on 16 vCPUs (AMD EPYC, Intel Xeon).", "rev-vdW-DF2 single point on a slab in our DFT code, with a search for lower electronic states, 4 runs (151 to 184 atoms): 108 to 1,461 s each on 16 vCPUs (AMD EPYC, Intel Xeon).", "a search for a fragment's poses with the learned potential PET-MAD (145 atoms): 639 s on 16 vCPUs (AMD EPYC).", "a search for a step's saddles with the learned potential PET-MAD, 2 runs (145 to 184 atoms): 1,215 to 2,518 s each on 16 vCPUs (AMD EPYC).", "a search for a fragment's poses among spectators with the learned potential PET-MAD (184 atoms): 1,117 s on 16 vCPUs (Intel Xeon).", "rev-vdW-DF2 search for a saddle and its ends in our DFT code, with the learned potential PET-MAD choosing the steps (184 atoms): 5,184 s on 16 vCPUs (Intel Xeon).", "r²SCAN+rVV10 single point on a slab in our DFT code, with a search for lower electronic states, 2 runs (151 to 184 atoms): 483 to 1,090 s each on 16 vCPUs (Intel Xeon).", "optB88-vdW single point on a slab in our DFT code, with a search for lower electronic states, 2 runs (151 to 184 atoms): 135 to 321 s each on 16 vCPUs (AMD EPYC, Intel Xeon).", "RPBE single point on a slab in our DFT code, with a search for lower electronic states, 2 runs (151 to 184 atoms): 81 to 269 s each on 16 vCPUs (AMD EPYC, Intel Xeon).", "rev-vdW-DF2 force constants of an adsorbate by finite differences in our DFT code, 6 runs (184 atoms): 1,067 to 2,070 s each on 16 vCPUs (AMD EPYC, Intel Xeon)."]}